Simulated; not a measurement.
{"formula": "YPt4In4", "space_group": "P6_3/mmc", "property": "vacancy", "of": {"defect": "In vacancy", "site": ["In", "4f", "1/3", "2/3", 0.5417], "charge": 0}, "method": {"name": "r²SCAN supercell, relaxed in a fixed cell", "program": "dft", "known_error": "In 25 pure metals the vacancy's energy was 0.3 eV from the measured one on average and up to 1.1 eV off; no alloy or metallic compound was checked, and of magnetic compounds only two oxides, whose O vacancies were 0.3 and 0.9 eV too high."}, "notes": ["It is in a supercell of 72 atoms that repeats every 9.1 Å.", "In the compound the chemical potential of In is at most its element's, and wherever it is lower, the vacancy costs less by as much.", "An element's sites are numbered in the order in which the structure lists them.", "The values leave out spin–orbit coupling."], "structure": {"cell": {"a": 4.567, "c": 20.069}, "sites": [["Y", "2c", "1/3", "2/3", 0.25], ["Pt", "4f", "1/3", "2/3", 0.0946], ["Pt", "4f", "1/3", "2/3", 0.6799], ["In", "4e", 0, 0, 0.1414], ["In", "4f", "1/3", "2/3", 0.5417]], "relaxed_in": "r²SCAN", "starting_structure": "a calculated one from the Materials Cloud three-dimensional crystals database, as copied in the data set Massive Atomic Diversity"}, "values": {"formation_energy_with_its_atom_put_in_its_element_eV": 2.1, "the_same_with_no_atom_moved_eV": 2.5, "element_as": "tetragonal In (space group I4/mmm)", "change_of_net_moment_muB": 0.0}, "ground_state": {"method": "r²SCAN", "program": "dft", "energy_above_hull_meV_per_atom": 0, "magnetic_order": "none"}, "notes_on_the_results": {"notes": ["Of the sites that DFT relaxed, the cheapest is In2.", "Relaxing moves the nearest atoms: 5 Pt by 0.08 Å outwards on average; 3 In by 0.18 Å inwards.", "A learned potential (PET-OMat) gave DFT its first guesses, and found no other low minimum by pushing the atoms around this vacancy. Also relaxed: In1, 0.06 eV higher (its largest move is In's 0.15 Å)."]}, "run_times": {"this_property": ["The learned potential PET-OMat, relaxations of a supercell with a vacancy (71 atoms, 2 defect positions): 69 s on 16 vCPUs (AMD EPYC).", "r²SCAN relaxation in a fixed cell, 3 runs (18 k-points): from 66 s (72 atoms, 4 steps) to 80 s (71 atoms, 4 steps) on 16 vCPUs (AMD EPYC), summing to 3.7 min.", "r²SCAN single point, 9 runs: from 14 s (18 atoms, 588 k-points) to 2.9 min (71 atoms, 147 k-points) on 16 vCPUs (AMD EPYC), summing to 14 min.", "r²SCAN single point (18 atoms, 72 k-points): 17 s on 4 vCPUs (AMD EPYC).", "Together these used 5.1 vCPU-hours.", "Its runs, timed or not, include those on the perfect crystal, but not any shared ones behind its element's energy."]}}